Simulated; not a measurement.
{"film": "amorphous In–Ga–Zn oxide (In:Ga:Zn = 1:1:4)", "defect": "one added H", "method": "Plane-wave PAW DFT in VASP 6.6.1, with the potentials In_d, Ga_d_GW, Zn, O and H, at 450 eV, in a periodic amorphous cell of about 72 metal atoms, made self-consistent at the one k-point (¼, ¼, ¼). Each run begins with a rough one in PBEsol, which in a charged cell gives a BRMIX warning, as it starts from neutral atoms. Every run is a single point at a structure that r²SCAN relaxed in our DFT code, in a cell that a learned potential had quenched. A defect's structure is a minimum from a search about one site. It needn't be the lowest there, nor its charge the stable one. The cell has one defect for about 100 O, and a uniform background cancels any charge. Its O are matched to the perfect film's by the least movement, which also names any vacant site, and a distance from the defect is from the nearest of that site and its H. r²SCAN and LAK are meta-GGAs, and HSE06 is a screened hybrid. A quadrupole coupling, as NMR sees it, is C_Q = eQV_zz/h, where V_zz is the largest principal value in size of the electric field gradient at the nucleus, with the atoms at rest and no spin. η is that tensor's asymmetry, from 0 to 1, and near 1 the sign of C_Q means little. Q is 2.85783 for ²H, −25.58 for ¹⁷O, 772 for ¹¹⁵In, 107 for ⁷¹Ga and 122 for ⁶⁷Zn, in mb (Pyykkö, Mol. Phys. 116, 1328, 2018), the last good to 8%. The cores are frozen, so their polarisation is left out. The atoms described are any H, any hydroxyl's O, the nearest metal to any H on metal and, where electrons are trapped, the nearby metal or pair of metals whose spheres gain most s electrons in r²SCAN. Beside an H, those must also match the metals that hold the electrons in our DFT code. If that leaves no O or no metal, the most changed one is added, which is that within 4 Å whose 1s level the defect moves most, up or down. In, Ga and Zn count as bonded to O within 2.65, 2.35 and 2.5 Å, and to H within 2.45, 2.2 and 2.25, and H to O within 1.3.", "film's_making": "The film is modelled by 6 cubic, periodic and stoichiometric cells of 156 atoms, with no surface and no hydrogen of their own. A learned potential cooled each from a melt, at 10 K/ps from 1,900 to 700 K, at no pressure. 2 more of this film's cells were dropped for beginning to crystallise. r²SCAN relaxed the cells to zero pressure, though a cube keeps a shear stress of about 1 GPa, and aged them: it put a vacancy (neutral, and +2) or a proton at each O, or a hydride beside each metal atom, relaxed, undid that and relaxed again, and kept any form that was over 0.04 eV lower with no O–O or metal–metal bond. A wider search can still find lower ones. A sputtered or ALD film isn't made so, and its structure may differ.", "known_errors": "Against PySCF's r²SCAN with all electrons in 11 small molecules, the gradients at In, Ga and Zn were on average 10 to 12% too small with the usual potentials, and 2 to 4% with semicore ones, which free the next s and p shells. With either they were about 4% too small at O, and 3% too large at H. In four cells of amorphous InGaZnO₄, semicore potentials raised In's by 10%, Ga's by 9% and Zn's by 4%. No value here is corrected for that. In five defects' cells with the usual potentials, a cutoff of 600 eV or four k-points moved an element's in r²SCAN by under 1% on average. No larger cell was tried, and no second code has repeated a film.", "lab_check": "Against seven measured couplings of Zn, Ga and O in crystalline oxides and hydroxides, r²SCAN's median miss was 20%, which misses our bar of 15%, LAK's 20% and HSE06's 18%. r²SCAN's were 20 to 26% too small at three Ga, 43% at the one Zn, and up to 17% too large at three O. With semicore potentials, which we tried afterwards, its median miss was 18%. We found none at In or H, or in a film.", "series": "Quadrupole couplings: added H atoms in amorphous In–Ga–Zn oxide (In:Ga:Zn = 1:1:4)", "cell": {"name": "cell 2, site 98", "atoms_with_no_defect": "In12 Ga12 Zn48 O84", "side_Å": 12.43, "film's_density_g/cm³": 5.7}, "charge": "+1", "hydrogen_is": "a hydroxyl", "atoms_within_4_Å_of_the_defect_or_described_below,_by_their_numbers_in_this_cell,_xyz_in_Å": "H 156: 0.00 0.00 0.00; O 74: 0.18 -0.28 0.92; O 97: -0.66 0.89 -1.51; Zn 48: 0.74 -0.14 -2.33; Ga 23: 0.13 1.30 2.13; O 98: -0.82 2.35 0.96; Zn 24: -1.55 -1.30 1.76; Zn 52: -2.34 1.22 -0.47; Zn 30: 1.93 -0.90 1.70; In 1: 0.17 2.82 -1.02; O 141: -2.90 -0.11 0.87; Zn 42: 3.02 0.69 -0.40; O 117: -0.94 -2.89 0.79; O 140: 0.55 -2.09 -2.41; O 81: 2.07 1.18 2.19; Zn 61: -0.69 -2.96 -1.23; O 80: 2.14 2.49 -0.31; O 105: -0.86 0.00 3.22; O 82: 2.64 -0.09 -2.14; O 144: 3.18 -1.24 0.38; O 147: -3.47 0.10 -1.84; In 6: -1.97 0.41 -3.41", "about_this_form": ["The film doesn't go back once this defect is undone, so its changes include a lasting rearrangement."], "nuclei": [{"nucleus": "²H of atom 156", "is": "a hydroxyl's H", "neighbours_(and_how_many_O_each_metal_has)": "nearest O at 0.979 and 1.88 Å; its O has Ga at 1.99 Å (5 O), Zn at 2.01 Å (4 O), Zn at 2.18 Å (5 O)", "C_Q_MHz": {"r²SCAN": 0.25, "LAK": 0.25, "HSE06": 0.252}, "η": {"r²SCAN": 0.01, "LAK": 0.01, "HSE06": 0.01}}, {"nucleus": "¹⁷O of atom 74", "is": "a hydroxyl's O", "neighbours_(and_how_many_O_each_metal_has)": "Ga at 1.99 Å (5 O), Zn at 2.01 Å (4 O), Zn at 2.18 Å (5 O); H at 0.979 Å", "from_the_defect_Å": 0.98, "in_the_perfect_film": "Zn at 1.97 Å (4 O), Ga at 1.98 Å (5 O), Zn at 2.01 Å (4 O), Zn at 2.05 Å (4 O)", "moved_from_there_Å": 0.32, "in_the_perfect_film_in_r²SCAN": {"C_Q_MHz": -2.16, "η": 0.41}, "C_Q_MHz": {"r²SCAN": -6.16, "LAK": -6.37, "HSE06": -6.23}, "η": {"r²SCAN": 0.1, "LAK": 0.1, "HSE06": 0.1}}, {"nucleus": "¹¹⁵In of atom 6", "is": "the most changed metal within 4 Å", "neighbours": "O at 2.09, 2.12, 2.17, 2.19, 2.35 and 2.46 Å; nearest metal Zn at 2.97 Å", "from_the_defect_Å": 3.96, "in_the_perfect_film": "O at 2.11, 2.11, 2.14, 2.19, 2.24 and 2.59 Å; nearest metal Zn at 3.06 Å", "moved_from_there_Å": 0.1, "in_the_perfect_film_in_r²SCAN": {"C_Q_MHz": 234, "η": 0.16}, "C_Q_MHz": {"r²SCAN": 282, "LAK": 279, "HSE06": 294}, "η": {"r²SCAN": 0.47, "LAK": 0.48, "HSE06": 0.47}}], "other_atoms_within_4_Å": {"columns": "the atom (and its neighbours), its distance from the defect in Å, C_Q in MHz in the perfect film in r²SCAN, the same here in r²SCAN, LAK and HSE06, and η here in r²SCAN", "rows": ["O 97 (In2Zn2) 1.88 3.12 3.11 2.93 3.22 0.24", "Zn 48 (4 O) 2.45 -17.4 -15.8 -16.3 -16.8 0.98", "Ga 23 (5 O) 2.50 18.3 14.9 14.8 15.4 0.51", "O 98 (InGaZn2) 2.67 3.48 3.49 3.29 3.68 0.07", "Zn 24 (5 O, was 4 O) 2.68 22.9 -17.5 -17.9 -18.0 0.30", "Zn 52 (5 O) 2.68 -15.9 -18.6 -19.0 -19.4 0.43", "Zn 30 (4 O) 2.73 34.4 26.9 27.4 27.6 0.85", "In 1 (5 O) 3.00 -163 -193 -192 -204 0.30", "O 141 (GaZn3) 3.03 -2.78 -2.46 -2.38 -2.55 0.66", "Zn 42 (4 O) 3.13 33.2 32.6 33.4 32.8 0.27", "O 117 (InZn3) 3.14 -1.35 2.00 1.90 2.02 0.67", "O 140 (In2Zn2) 3.24 -2.60 -2.28 -2.13 -2.41 0.24", "O 81 (Ga2Zn2) 3.24 3.96 3.85 3.73 3.91 0.21", "Zn 61 (4 O) 3.28 19.2 -18.4 -18.7 -19.2 0.85", "O 80 (InZn3) 3.30 2.87 2.92 2.81 3.03 0.27", "O 105 (Ga2Zn2) 3.33 -2.32 2.50 2.43 2.56 0.72", "O 82 (InZn3) 3.40 4.12 3.44 3.28 3.55 0.44", "O 144 (InZn3) 3.44 1.87 2.10 1.99 2.14 0.12", "O 147 (InGaZn2) 3.93 3.30 3.56 3.35 3.75 0.64"]}, "run_times": ["r²SCAN ground state, with core levels and field gradients, in VASP, 2 runs (156 to 157 atoms): 633 to 643 s each on 16 vCPUs (AMD EPYC).", "LAK ground state, with core levels and field gradients, in VASP (157 atoms): 791 s on 16 vCPUs (AMD EPYC).", "HSE06 ground state, with core levels and field gradients, in VASP (157 atoms): 1,755 s on 16 vCPUs (Intel Xeon)."]}